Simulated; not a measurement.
{"formula": "Na3CeHo2S6", "space_group": "C2/m", "property": "band gap", "method": {"name": "HSE06, without phonons or spin–orbit coupling", "program": "our DFT code", "known_error": "We have no test on such magnets, and in our tests on 44 magnetic insulators of 3d metals HSE06 missed the measured gap by 0.7 eV on average."}, "notes": ["Whether the gap is direct is judged in the zone of the magnetic cell, which is twice as large as the crystal's primitive cell and folds its bands.", "Real 4f levels can lie within the gap, and absorb light below it.", "The remaining notes are on the crystal's structure and ground state.", "Ho is calculated as trivalent, with its 4f electrons held in the core, so their moment and levels are left out. Its PAW file is pslibrary's, regenerated with an added f projector that was set by agreement with VASP.", "r²SCAN leaves the 4f electron of trivalent Ce at the Fermi level, which can make an insulator a metal. A partly filled 4f shell has several states in r²SCAN, and a calculation can end in one that is up to 0.1 eV per atom above the lowest.", "r²SCAN can choose the wrong magnetic order, or give one to a crystal that really has none."], "values": {"band_gap_eV": 2.94, "gap_type": "direct", "least_direct_gap_eV": 2.94}, "structure": {"cell": {"a": 6.968, "b": 12.071, "c": 7.014, "beta": 109.37}, "sites": [["Na", "2a", 0, 0, 0], ["Na", "4g", 0, 0.3338, 0], ["Ce", "2d", 0, 0.5, 0.5], ["Ho", "4h", 0, 0.1668, 0.5], ["S", "4i", 0.2321, 0, 0.7302], ["S", "8j", 0.2488, 0.3277, 0.729]], "relaxed_in": "r²SCAN", "starting_structure": "a calculated one from the Alexandria database"}, "ground_state": {"method": "r²SCAN", "program": "our DFT code", "energy_above_hull_meV_per_atom": 6, "band_gap_eV": 0.84, "magnetic_order_without_the_4f_moments_of_Ho": "antiferromagnetic"}, "run_times": {"this_property": ["Our DFT code, HSE06 single point with band energies (24 atoms, 12 k-points, bands at 4 k-points, spin-polarised): 5.8 min on 16 vCPUs (AMD EPYC)."]}}